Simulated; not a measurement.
{"formula": "CaMgGe2S6", "space_group": "C2/c", "property": "electric field gradients and quadrupole couplings", "method": {"name": "r²SCAN", "program": "dft", "known_error": "In our tests on 74 crystals, 83 quadrupole couplings of various elements lay typically 10% from the measured ones, and within 25% four times in five, though small ones can be far off."}, "notes": ["The gradients are for atoms at rest. Vzz is the tensor's principal value of largest size. A coupling is the size of eQVzz/h, for the isotope's tabulated quadrupole moment Q (Stone, IAEA, INDC(NDS)-0833, 2021). A site's number counts its element's sites in the structure's order.", "The remaining notes are on the crystal's structure and ground state.", "The gap in r²SCAN is typically 20 to 30% too narrow, by our tests."], "caution": "Some of these results are doubtful; see the notes after them.", "values": {"sites": {"Ca": {"Vzz_1e21_V_per_m2": 1.73, "asymmetry": 0.26, "isotope": "43Ca", "quadrupole_coupling_size_MHz": 1.71, "highest_NQR_line_MHz": 0.364}, "Mg": {"Vzz_1e21_V_per_m2": -2.39, "asymmetry": 0.05, "Vzz_axis": "towards a neighbouring S", "isotope": "25Mg", "quadrupole_coupling_size_MHz": 11.5, "highest_NQR_line_MHz": 3.44}, "Ge": {"Vzz_1e21_V_per_m2": -6.69, "asymmetry": 0.9, "isotope": "73Ge", "quadrupole_coupling_size_MHz": 31.7, "highest_NQR_line_MHz": 4.92}, "S1": {"Vzz_1e21_V_per_m2": 16.0, "asymmetry": 0.13, "isotope": "33S", "quadrupole_coupling_size_MHz": 26.9, "highest_NQR_line_MHz": 13.5}, "S2": {"Vzz_1e21_V_per_m2": 17.5, "asymmetry": 0.33, "isotope": "33S", "quadrupole_coupling_size_MHz": 29.3, "highest_NQR_line_MHz": 14.9}, "S3": {"Vzz_1e21_V_per_m2": -18.6, "asymmetry": 0.63, "isotope": "33S", "quadrupole_coupling_size_MHz": 31.2, "highest_NQR_line_MHz": 16.6}}}, "structure": {"cell": {"a": 12.172, "b": 11.917, "c": 6.384, "beta": 101.38}, "sites": [["Ca", "4e", 0, 0.102, 0.25], ["Mg", "4e", 0, 0.7175, 0.25], ["Ge", "8f", 0.1989, 0.4144, 0.2758], ["S", "8f", 0.1169, 0.0965, 0.6705], ["S", "8f", 0.1261, 0.2673, 0.1052], ["S", "8f", 0.1401, 0.426, 0.5953]], "relaxed_in": "r²SCAN", "starting_structure": "a calculated one from the Alexandria database"}, "ground_state": {"method": "r²SCAN", "program": "dft", "energy_above_hull_meV_per_atom": 94, "magnetic_order": "none"}, "notes_on_the_results": {"notes": ["Where the asymmetry is near 1, Vzz's sign and axis say little."]}, "run_times": {"this_property": ["r²SCAN single point with electric field gradients (20 atoms, 90 k-points): 9 s on 16 vCPUs (AMD EPYC)."]}}